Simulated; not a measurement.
{"formula": "Na2HPO4", "space_group": "P2_1/c", "property": "quasiparticle band gap", "method": {"name": "G₀W₀ from r²SCAN, without phonons or spin–orbit coupling", "program": "dft", "known_error": "In our tests on 11 crystals to which it gave over 7 eV, G₀W₀ from r²SCAN missed the measured band gap by 0.45 eV on average and by up to 0.9, and was too wide in all five oxides and too narrow in three of four fluorides."}, "notes": ["Excitons absorb light below this gap: by some tens of meV in a covalent semiconductor, by up to several tenths of an eV in an oxide, and by 1 to 4 eV where molecular ions or separate groups, such as NO₂⁻ or VO₄³⁻, hold them.", "The DFT code gives the quasiparticle levels, and our own scripts extrapolate them in plane waves and k-points and interpolate them onto a denser mesh of k-points.", "Coordinates of k are in the reciprocal axes of the conventional cell."], "structure": {"cell": {"a": 5.41, "b": 6.823, "c": 10.893, "beta": 116.13}, "sites": [["Na", "2a", 0, 0, 0], ["Na", "2c", 0, 0, 0.5], ["Na", "4e", 0.392, 0.2329, 0.3909], ["H", "4e", 0.044, 0.5053, 0.2643], ["P", "4e", 0.3377, 0.7485, 0.8091], ["O", "4e", 0.2114, 0.5772, 0.8547], ["O", "4e", 0.2174, 0.5537, 0.346], ["O", "4e", 0.2369, 0.7496, 0.655], ["O", "4e", 0.3534, 0.2432, 0.1055]], "relaxed_in": "r²SCAN", "starting_structure": "a calculated one from the Materials Project"}, "values": {"band_gap_eV": 8.75, "gap_type": "indirect, but nearly direct", "valence_top_at": "zone-boundary point k = (0.5, 0, 0)", "conduction_bottom_at": "Γ", "least_direct_gap_eV": 8.81, "least_direct_gap_at": "Γ", "numerical_error_eV": 0.1, "quasiparticle_weight_at_valence_top": 0.82, "quasiparticle_weight_at_conduction_bottom": 0.88, "gap_between_the_same_states_in_r²SCAN_eV": 5.64, "gap_between_the_same_states_with_bare_exchange_eV": 15.1}, "ground_state": {"method": "r²SCAN", "program": "dft", "energy_above_hull_meV_per_atom": 0, "band_gap_eV": 5.64, "magnetic_order": "none"}, "notes_on_the_results": {"notes": ["On 18 k-points, with the screening and the empty bands cut off at 100 eV, G₀W₀'s gap is an unconverged 8.09 eV. Extrapolating the mesh, from 8 and 18 points, changes that by −0.01 eV. Extrapolating the basis, by runs with harder PAW files and cutoffs of up to 260 eV on a coarser mesh, and by a remainder that is fitted to higher cutoffs in small cells, changes it by +0.67 eV. The numerical error is about ±0.10 eV, mostly from the basis.", "Leaving out phonons usually makes so wide a gap wider than the real one, but G₀W₀ itself can fall short here, and the two errors then partly cancel: against measured gaps with the phonons' narrowing removed, G₀W₀ from r²SCAN was 0.3 eV too narrow in MgO and 0.9 in LiF."]}, "run_times": {"this_property": ["G₀W₀@r²SCAN quasiparticle energies with their ground state, 3 runs (32 atoms): from 14 s (18 k-points, 916 bands, 100 eV screening cutoff) to 96 s (2 k-points, 3,533 bands, 260 eV screening cutoff) on 16 vCPUs, summing to 2.2 min.", "G₀W₀@r²SCAN quasiparticle energies with their ground state, 3 runs (32 atoms, 2 k-points): from 28 s (916 bands, 100 eV screening cutoff) to 89 s (1,833 bands, 165 eV screening cutoff) on 4 vCPUs (Intel Xeon), summing to 2.8 min.", "r²SCAN single point with band energies (32 atoms, 30 k-points, bands at 7 k-points): 12 s on 16 vCPUs (Intel Xeon).", "Together these used 49 vCPU-minutes."]}}